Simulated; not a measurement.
{"formula": "TiFe6Si6", "space_group": "P6/mmm", "property": "magnetic ground state among collinear orders", "method": {"name": "r²SCAN", "program": "dft", "known_error": "On metals of V to Ni other than oxides and halides in our tests, it told rightly whether a magnet has a net moment or is an antiferromagnet in 82 of 96, made strong magnets' net moments 14% too large on average, and gave moments to 13 of 22 that have no magnetic order. Its competing phases and elements may have used any of our builds. Put on one zero, their energies agreed within 0.13 meV per atom in nine of ten, but about one magnetic run in fifty ended in another state."}, "notes": ["The moments are spins alone, and a site's is that within a sphere whose radius is about 0.4 of its atom's shortest bond.", "A label such as Si3 counts that element's sites, in the structure's order.", "Moments that are too large can reverse the polarisation's sign, as they do in iron.", "r²SCAN puts the magnetic metals Cr, Fe and Co too low in energy beside many of their compounds, so one that has been made can seem unstable, most of all where that element is among its competing phases.", "In our tests r²SCAN made most magnetic metals' net moments too large, a few by over half. A weak moment can be several times too large, and even a large one may not be real."], "caution": "Some of these results are doubtful; see the notes after them.", "structure": {"cell": {"a": 4.856, "c": 7.79}, "sites": [["Ti", "1a", 0, 0, 0], ["Fe", "6i", 0.5, 0, 0.2501], ["Si", "2c", "1/3", "2/3", 0], ["Si", "2d", "1/3", "2/3", 0.5], ["Si", "2e", 0, 0, 0.3419]], "relaxed_in": "r²SCAN", "starting_structure": "a guess, made by putting other elements into a known structure and scaling its cell"}, "values": {"magnetic_order": "ferrimagnetic", "kind_of_order_is_decided_in_this_method": false, "net_moment_μB_per_formula_unit": 0.31, "magnetisation_T": 0.023, "site_moments_μB": {"Ti": 0.25, "Fe": [2.23, -2.23], "Si3": [0.05, -0.05]}, "spin_polarisation_at_fermi_level_percent": -25, "list_of_orders": [{"order": "the ground state's order (spins opposed in none of the Fe–Fe pairs at 2.42 Å, all at 3.90 Å and all at 3.92 Å)", "energy_meV_per_magnetic_atom": -27}, {"order": "spins opposed in none of the Fe–Fe pairs at 2.42 Å, none at 3.90 Å and all at 3.92 Å", "energy_meV_per_magnetic_atom": -24}, {"order": "parallel spins", "energy_meV_per_magnetic_atom": 0}, {"order": "spins opposed in none of the Fe–Fe pairs at 2.42 Å, all at 3.90 Å and none at 3.92 Å", "energy_meV_per_magnetic_atom": 1.2}]}, "ground_state": {"method": "r²SCAN", "program": "dft", "energy_above_hull_meV_per_atom": 18}, "notes_on_the_results": {"notes": ["By their coarse meshes of k-points, the list's energies can be several meV off.", "The polarisation is averaged over about 0.1 eV, and is negative since it favours the minority spin.", "The magnetic order is undecided, since the lowest states are too close to rank with confidence. One of them has opposed spins and no net moment, and the values are for another. Spins are parallel out to 2.43 Å, and opposed in all of the Fe–Fe pairs at 3.89 Å and in none at 4.21 Å.", "This is the lowest state found from 20 collinear starts. The list's distances and energies, per Fe, are from rougher runs with fewer k-points, on the structure relaxed from parallel spins. With the two compared states relaxed and with the full k-points, this state lies 31 meV per Fe below parallel spins. The list leaves out further states, from +117 up.", "In its magnetic order, a distortion shifts atoms by up to 0.03 Å, which is averaged out in the structure that is given."]}}